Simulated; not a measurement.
{"formula": "K3OAt", "space_group": "Pm-3m", "property": "refractive index and optical absorption", "method": {"name": "r²SCAN+rVV10 by independent particles, moved to HSE06's gap, without excitons, local fields, phonons or spin–orbit coupling", "program": "dft", "known_error": "In our tests on 54 crystals with direct gaps over 1.2 eV, it missed the refractive index measured below the gap by 3% on average, while Abbe numbers were about a quarter too high, and absorption near the edge was often only half the measured."}, "notes": ["The onsets share the error of HSE06's gap. In our tests on 150 semiconductors to which it gave 1 to 4 eV, HSE06 missed the measured gap by 0.3 eV on average, and was up to about 1 eV too narrow in ionic ones.", "The remaining notes are on the crystal's structure and ground state.", "Nearly all the compounds of At from which the hull is built are copies of like elements' compounds, so a missing competing phase is likelier than usual.", "Spin–orbit coupling, left out unless a result names it, is strong in At. In our r²SCAN tests it raised four astatides' formation energies by 0.2 eV per At atom, lowered KAtF₄'s by as much, and narrowed the astatides' gaps by up to 0.9 eV.", "The gap in r²SCAN+rVV10 is typically 20 to 30% too narrow, by our tests."], "caution": "Some of these results are doubtful; see the notes after them.", "structure": {"cell": {"a": 5.301}, "sites": [["K", "3c", 0, 0.5, 0.5], ["O", "1b", 0.5, 0.5, 0.5], ["At", "1a", 0, 0, 0]], "relaxed_in": "r²SCAN+rVV10", "starting_structure": "a guess, made by putting other elements into another crystal's structure, with its cell estimated from like compounds, by learned potentials and a fit to DFT's volumes"}, "values": {"refractive_index_at_long_wavelengths": 1.8, "electronic_permittivity": 3.25, "refractive_index_at_589_nm": 1.92, "abbe_number": null, "onset_of_direct_absorption_at_1_per_μm_eV": 1.95, "onset_above_band_gap_eV": 0.04, "onset_of_direct_absorption_at_10_per_μm_eV": 4.71, "direct_absorption_at_589_nm_per_μm": 2.2, "efficiency_of_an_ideal_solar_cell_0.5_μm_thick_by_direct_absorption_percent": 21.8}, "ground_state": {"method": "r²SCAN+rVV10", "program": "dft", "energy_above_hull_meV_per_atom": 0, "magnetic_order": "none"}, "notes_on_the_results": {"notes": ["Every transition is moved up by 0.75 eV, which makes the least direct gap 1.92 eV, as in HSE06. That is also its band gap.", "The transition across r²SCAN+rVV10's least direct gap, at Γ, is allowed: its Kane energy 2|p|²/m is 1.02 eV, as a mean over polarisations. That is summed over the 3 transitions within about 0.03 eV of the lowest.", "Up to 9 eV, the mean ε₂, smoothed by 0.1 eV, has peaks of 3.7 at 7.3 eV and 5.1 at 8.3 eV.", "Light of 589 nm lies above the direct gap, so the index there is the real part of a complex one, which we haven't tested and which can change fast with the wavelength. The index doesn't rise from 656 nm to 486, where it is 1.93 and 1.87, so it has no Abbe number.", "Sunlight (AM1.5G) offers 16.5 mA/cm² above the band gap of 1.92 eV, of which a film 500 nm thick on a mirror, with no reflection at its front, absorbs 14.7. With only the radiative loss of a perfect absorber with that gap, a film's efficiency would be 21.8%."]}, "run_times": {"this_property": ["HSE06 single point with band energies (5 atoms, 5×5×5 k-mesh, bands at 2 k-points): 13 s on 16 vCPUs (AMD EPYC).", "r²SCAN+rVV10 single point with independent-particle optics, 2 runs (5 atoms, 108 k-points): 9 s (1 k-point for the optics, 9 empty bands) and 20 s (27 empty bands, k·p interpolation between the k-points) on 4 vCPUs (AMD EPYC).", "Together these used 5.4 vCPU-minutes."]}}